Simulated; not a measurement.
{"formula": "GaCrSnO6", "space_group": "P4_2nm", "property": "phonon spectrum", "method": {"name": "harmonic phonons by finite displacements in r²SCAN+U", "program": "The DFT code for the forces and phonopy 4.13 for the interpolation, with our own scripts for the force constants and sums", "known_error": "In our tests on crystals that r²SCAN makes magnetic metals, the highest optical frequency at Γ, without any longitudinal shift, was typically 4% from the measured one and at worst 19% (12 crystals), but it gave a stable ferromagnet (hcp Co) a large imaginary mode in two programs."}, "notes": ["The force constants are from frozen waves at 6 distinct wavevectors, on a superlattice that is at least 9 Å across. The softest waves were calculated again with more k-points.", "The electrons are smeared by 0.15 eV, which weakens any anomaly that comes from the Fermi surface.", "On a superlattice under 10 Å across the displacements may be off by 5% or more, since it has few of the long waves on which they rest.", "The sums over the modes are given whether or not the crystal survives to each temperature, and leave out anharmonicity, thermal expansion, the electrons' part and the spins' part.", "The k-points can move a metal's low modes far: in our tests a denser mesh raised one by half in one metal, and made a large imaginary one real in another.", "The spectrum is that of this magnetic state, and weak moments that the real metal lacks could hide an instability.", "An instability that the Fermi surface causes between the calculated wavevectors could be missed, as could a weak one to a uniform strain.", "The Debye temperature is that of a Debye spectrum with the same mean frequency, and can lie far from the usual one, which rests on the sound waves.", "The dispersion's lines are in the reciprocal axes of the conventional cell, and run from Γ up to the wave that doubles the primitive cell. A point with * is interpolated, which is least sure for the lowest branches, and can make a real mode imaginary. On a superlattice under 10 Å across, a low mode with * can be off by half or more, as one was in our test of HfVGe.", "The values leave out spin–orbit coupling.", "The remaining notes are on the crystal's structure and ground state.", "r²SCAN+U can choose the wrong magnetic order, or give one to a crystal that really has none."], "caution": "Some of these results are doubtful; see the notes after them.", "values": {"has_imaginary_modes": false, "highest_frequency_cm-1": 782, "optical_frequencies_at_gamma_cm-1": [55, 55, 115, 115, 130, 152, 157, 157, 208, 208, 219, 250, 257, 259, 289, 289, 300, 300, 314, 314, 315, 340, 359, 368, 368, 387, 416, 438, 438, 444, 478, 478, 481, 481, 505, 513, 538, 538, 539, 561, 583, 583, 596, 598, 616, 616, 637, 685, 704, 754, 774], "frequencies_at_zone_boundary_cm-1": {"A": [24, 24, 93, 93, 139, 139, 174, 181, 209, 210, 210, 214, 222, 222, 257, 257, 265, 266, 271, 271, 288, 291, 352, 357, 359, 360, 370, 370, 393, 393, 416, 431, 431, 431, 476, 477, 477, 488, 506, 506, 518, 530, 565, 565, 581, 581, 627, 627, 700, 701, 707, 708, 758, 762], "M": [25, 25, 104, 104, 122, 122, 129, 129, 198, 198, 219, 219, 265, 265, 267, 267, 271, 271, 284, 284, 290, 290, 342, 342, 344, 344, 358, 358, 407, 407, 419, 419, 429, 429, 465, 465, 483, 483, 522, 522, 523, 523, 560, 560, 579, 579, 628, 628, 703, 703, 707, 707, 759, 759], "Z": [39, 39, 72, 72, 115, 115, 148, 148, 148, 148, 162, 162, 200, 200, 210, 210, 288, 288, 310, 310, 317, 317, 321, 321, 352, 352, 361, 361, 433, 433, 438, 438, 471, 471, 482, 482, 497, 497, 528, 528, 540, 540, 580, 580, 584, 584, 616, 616, 618, 618, 688, 688, 766, 766], "X": [113, 113, 134, 134, 155, 155, 171, 171, 174, 174, 188, 188, 235, 235, 238, 238, 264, 264, 287, 287, 301, 301, 343, 343, 347, 347, 363, 363, 407, 407, 422, 422, 440, 440, 479, 479, 486, 486, 516, 516, 519, 519, 549, 549, 613, 613, 637, 637, 684, 684, 725, 725, 759, 759], "R": [117, 117, 138, 138, 156, 156, 168, 168, 176, 176, 206, 206, 226, 226, 241, 241, 268, 268, 281, 281, 296, 296, 308, 308, 346, 346, 384, 384, 403, 403, 429, 429, 441, 441, 468, 468, 479, 479, 518, 518, 519, 519, 574, 574, 601, 601, 636, 636, 678, 678, 733, 733, 755, 755]}, "dispersion_cm-1": {"(ζ, 0, 0)": {"ζ = 0": [0, 0, 0, 55, 55, 115, 115, 130, 152, 157, 157, 208, 208, 219, 250, 257, 259, 289, 289, 300, 300, 314, 314, 315, 340, 359, 368, 368, 387, 416, 438, 438, 444, 478, 478, 481, 481, 505, 513, 538, 538, 539, 561, 583, 583, 596, 598, 616, 616, 637, 685, 704, 754, 774], "ζ = 1/4*": [69, 96, 101, 121, 128, 132, 141, 146, 166, 190, 192, 199, 211, 221, 241, 242, 254, 281, 290, 301, 302, 316, 332, 333, 343, 349, 356, 363, 396, 403, 431, 435, 443, 464, 464, 483, 492, 494, 499, 519, 526, 550, 551, 557, 597, 597, 609, 640, 665, 666, 690, 706, 757, 782], "ζ = 1/2": [113, 113, 134, 134, 155, 155, 171, 171, 174, 174, 188, 188, 235, 235, 238, 238, 264, 264, 287, 287, 301, 301, 343, 343, 347, 347, 363, 363, 407, 407, 422, 422, 440, 440, 479, 479, 486, 486, 516, 516, 519, 519, 549, 549, 613, 613, 637, 637, 684, 684, 725, 725, 759, 759]}, "(ζ, ζ, 0)": {"ζ = 0": [0, 0, 0, 55, 55, 115, 115, 130, 152, 157, 157, 208, 208, 219, 250, 257, 259, 289, 289, 300, 300, 314, 314, 315, 340, 359, 368, 368, 387, 416, 438, 438, 444, 478, 478, 481, 481, 505, 513, 538, 538, 539, 561, 583, 583, 596, 598, 616, 616, 637, 685, 704, 754, 774], "ζ = 1/4*": [64, 89, 107, 125, 130, 140, 147, 169, 173, 183, 200, 211, 222, 229, 237, 255, 269, 271, 292, 292, 299, 325, 326, 330, 341, 348, 362, 370, 386, 404, 426, 430, 446, 455, 464, 476, 477, 493, 510, 512, 534, 552, 554, 573, 582, 582, 623, 637, 650, 676, 702, 728, 757, 779], "ζ = 1/2": [25, 25, 104, 104, 122, 122, 129, 129, 198, 198, 219, 219, 265, 265, 267, 267, 271, 271, 284, 284, 290, 290, 342, 342, 344, 344, 358, 358, 407, 407, 419, 419, 429, 429, 465, 465, 483, 483, 522, 522, 523, 523, 560, 560, 579, 579, 628, 628, 703, 703, 707, 707, 759, 759]}, "(0, 0, ζ)": {"ζ = 0": [0, 0, 0, 55, 55, 115, 115, 130, 152, 157, 157, 208, 208, 219, 250, 257, 259, 289, 289, 300, 300, 314, 314, 315, 340, 359, 368, 368, 387, 416, 438, 438, 444, 478, 478, 481, 481, 505, 513, 538, 538, 539, 561, 583, 583, 596, 598, 616, 616, 637, 685, 704, 754, 774], "ζ = 1/4*": [33, 33, 60, 60, 77, 116, 116, 139, 153, 153, 167, 195, 203, 203, 217, 243, 282, 289, 289, 305, 305, 317, 317, 333, 346, 354, 365, 365, 423, 434, 438, 438, 441, 474, 474, 482, 482, 504, 514, 539, 539, 539, 567, 584, 584, 592, 603, 616, 616, 636, 685, 698, 758, 772], "ζ = 1/2": [39, 39, 72, 72, 115, 115, 148, 148, 148, 148, 162, 162, 200, 200, 210, 210, 288, 288, 310, 310, 317, 317, 321, 321, 352, 352, 361, 361, 433, 433, 438, 438, 471, 471, 482, 482, 497, 497, 528, 528, 540, 540, 580, 580, 584, 584, 616, 616, 618, 618, 688, 688, 766, 766]}}, "density_of_states": {"bin_width_cm-1": 40, "percent_of_modes": [0, 1, 4, 8, 7, 7, 6, 8, 7, 5, 7, 6, 7, 5, 5, 4, 2, 4, 3, 2]}, "mean_frequency_cm-1": 387, "mean_frequency_by_element_cm-1": {"Ga": 212, "Cr": 318, "Sn": 198, "O": 460}, "debye_temperature_of_the_mean_frequency_K": 743, "widest_gap_cm-1": 12, "branch_groups": [{"branches": 52, "range_cm-1": [0, 741], "kinetic_energy_percent": {"O": 66, "Cr": 11, "Ga": 12, "Sn": 11}}, {"branches": 2, "range_cm-1": [753, 782], "kinetic_energy_percent": {"O": 97}}], "zero_point_energy_meV_per_atom": 72.1, "vibrational_free_energy_meV_per_atom": {"50 K": 72, "100 K": 71, "200 K": 64, "298 K": 50, "600 K": -28, "1000 K": -185}, "vibrational_entropy_J_per_K_mol_atoms": {"50 K": 0.7, "100 K": 3.4, "200 K": 10.3, "298 K": 16.8, "600 K": 31.5, "1000 K": 43.6}, "isochoric_heat_capacity_J_per_K_mol_atoms": {"50 K": 1.9, "100 K": 6.3, "200 K": 14.0, "298 K": 18.4, "600 K": 22.9, "1000 K": 24.2}, "isochoric_specific_heat_at_298_K_J_per_g_K": 0.492, "mean_on_site_force_constant_N_per_m": {"Ga": 227, "Cr": 370, "Sn": 382, "O": 227}, "rms_displacement_along_one_axis_at_298_K_Å": {"Ga": 0.069, "Cr": 0.065, "Sn": 0.062, "O": 0.072}, "rms_displacement_along_one_axis_at_0_K_Å": {"Ga": 0.038, "Cr": 0.037, "Sn": 0.031, "O": 0.053}, "rms_displacement_by_axis_at_298_K_Å": {"Ga": {"c": 0.058, "perpendicular to c": 0.074}, "Cr": {"c": 0.054, "perpendicular to c": 0.069}, "Sn": {"c": 0.054, "perpendicular to c": 0.066}, "O": {"c": 0.065, "perpendicular to c": 0.075}}}, "structure": {"cell": {"a": 4.545, "c": 9.075}, "sites": [["Ga", "2a", 0, 0, 0], ["Cr", "2a", 0, 0, 0.3328], ["Sn", "2a", 0, 0, 0.6663], ["O", "4c", 0.1851, 0.1851, 0.1726], ["O", "4c", 0.1962, 0.1962, 0.4874], ["O", "4c", 0.2119, 0.2119, 0.8376]], "relaxed_in": "r²SCAN+U (U = 1 eV on Cr)", "starting_structure": "a calculated one from the Alexandria database"}, "ground_state": {"method": "r²SCAN+U", "program": "dft", "energy_above_hull_meV_per_atom": 123, "magnetic_order": "ferromagnetic", "kind_of_order_is_decided_in_this_method": false}, "notes_on_the_results": {"notes": ["The zone's boundary is listed only where a wave doubles the cell. The softest mode there has 45% of its kinetic energy on Sn, 27% on Ga and 23% on Cr, and moves the atoms mostly perpendicular to c.", "It's calculated as a metal, without LO–TO splitting, so if the real crystal has a gap, the top of each band of modes may be too low.", "The forces are those of its calculated ferromagnetic order at 0 K.", "The remaining notes are on the crystal's structure and ground state.", "The magnetic order is undecided, since the lowest states are too close to rank with confidence.", "The crystal comes out as a metal with its U, which suits insulators: a U favours moments, and an order of charges or orbitals that would open a gap can be missed."]}, "run_times": {"this_property": ["r²SCAN+U single point, 93 runs (spin-polarised): from 29 s (18 atoms, 256 k-points) to 4.0 min (36 atoms, 256 k-points) on 16 vCPUs, summing to 2.8 h.", "phonopy, phonon spectrum and thermal properties from given force constants (18 atoms): 2 s on 4 vCPUs (Intel Xeon).", "phonopy, phonon density of states from given force constants (18 atoms): 1 s on 4 vCPUs (Intel Xeon).", "phonopy, phonon dispersion from given force constants (18 atoms): 1 s on 4 vCPUs (Intel Xeon).", "Together these used 46 vCPU-hours."]}}